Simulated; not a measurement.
{"formula": "Ca3Au4Ga4", "space_group": "Immm", "property": "Bader charges", "method": {"name": "r²SCAN, with Bader's analysis of the density", "program": "our DFT code", "known_error": "In our tests on over 100 crystals, our DFT code's and VASP's mean charges of an element differed by 0.01 e in the median, and by about 0.3 e at most, in perchlorates, where our DFT code's match a calculation with all the electrons."}, "notes": ["A Bader charge is not an oxidation state: in a salt it's usually smaller, and in an alloy it also counts how the atoms share the space.", "Our own script averages the atoms' charges, and gives any maximum of the density on a bond between two like atoms of a non-metal or metalloid to those atoms.", "Electrons between the atoms, as in an electride, count as an atom's unless the density has a maximum there.", "The values leave out spin–orbit coupling."], "values": {"mean_charges_e": {"Ca": 1.42, "Au": -1.28, "Ga": 0.21}, "mean_basin_volumes_Å3": {"Ca": 13.8, "Au": 29.0, "Ga": 17.4}}, "structure": {"cell": {"a": 4.332, "b": 7.16, "c": 14.622}, "sites": [["Ca", "2a", 0, 0, 0], ["Ca", "4j", 0.5, 0, 0.3719], ["Au", "4h", 0, 0.2006, 0.5], ["Au", "4i", 0, 0, 0.2153], ["Ga", "8l", 0, 0.3053, 0.3293]], "relaxed_in": "r²SCAN", "starting_structure": "a calculated one from the Alexandria database"}, "ground_state": {"method": "r²SCAN", "program": "our DFT code", "energy_above_hull_meV_per_atom": 1, "magnetic_order": "none"}, "run_times": {"this_property": ["Our DFT code, r²SCAN single point with Bader charges (11 atoms, 432 k-points): 13 s on 16 vCPUs (Intel Xeon)."]}}